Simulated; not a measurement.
{"compound": "C7H16BN", "formula": "C7H16BN", "g_per_mol": 125.0, "smiles": "[BH3-][N+]12CCC(CC1)CC2", "crystal": "The start is a measured structure (at 150 K, Wann et al., 2007, doi:10.1039/b701476g; COD 7005374). As it's used here, it's in P2_13 and is made of molecules, with 4 C7H16BN in a primitive cell.", "method": "Plane-wave PAW DFT in VASP 6.6.1, at 520 eV, without spin–orbit coupling. rev-vdW-DF2 relaxed the crystal, with its cell and in its starting symmetry unless a mode at Γ proved clearly unstable, and the free molecule. r²SCAN-D4, r²SCAN+rVV10 and, in all but the dearest crystals, PBE0-D4 are single points on those structures. The compound is taken to stay this crystal and to evaporate whole: melting, other crystal forms, the loss of a ligand and decomposition weren't calculated, so a value doesn't show that it can be sublimed. Each molecule is in a cube that keeps it over 9 Å from its images, with a dipole correction. The crystal's k-mesh is 2×2×2 for its energies, in a primitive cell of 9.2×9.2×9.2 Å. PBE0's exact exchange is cut off at 7 Å in both phases. No larger or smaller molecule was tried in the vapour. Every method shares rev-vdW-DF2's harmonic vibrations. The crystal has no thermal expansion or disorder, which overstates the entropy of sublimation and the pressure. The gas is ideal, with one conformer and any mirror image. Above its melting point the real pressure is the liquid's, which is lower. The vibrations come from finite differences, of 0.007 Å in the gas and 0.007 Å in the crystal, in a cell of 200 atoms at one k-point, with Phonopy and no dipole–dipole correction. Imaginary modes count as real, and none as under 8 cm⁻¹. By our own approximation, each group that can turn has a weak further spring, so that its entropy tends to a free rotor's and doesn't grow without limit.", "known_errors": ["In a check against measurements, rev-vdW-DF2 met our marks for enthalpies and temperatures, but missed our mark for changes between like compounds. They're mostly halides, carbonyls, cyclopentadienyls and β-diketonates, with no amide or alkoxide. Some vibrations, single points and gases' shapes were redone after its first scores.", "On 69 measured crystals the enthalpy's mean error was 13% in rev-vdW-DF2, 13% in r²SCAN-D4, 19% in r²SCAN+rVV10 and 11% in PBE0-D4, with biases of +8%, +3%, +17% and +3%. Part of that is the measurements', as two of one compound differ by 13% on average, in the 39 that have several. In rev-vdW-DF2 the change between 92 like pairs was off by 14 kJ/mol (81% of its mean size), with the right sign in 40 of the 53 changes of 10 kJ/mol or more.", "On 29, the kelvins at which a measured pressure is reached were off by 8%, 12%, 8% and 12%, in that order of methods, and the pressures by a mean 1.0, 1.6, 1.0 and 1.7 powers of ten. For the 16 metal-organics, hypothetical packings included, log10 of the calculated pressure over the measured one averaged +1.2, +1.9, +0.1 and +2.4, and 9 M(acac)3's entropies of sublimation were 12 to 20% too high, which r²SCAN+rVV10's high enthalpies offset.", "Hypothetical packings were off by 24% in 25 enthalpies and 15% in 6 temperatures, in rev-vdW-DF2. The worst temperature, ZrBr4's, was off by -44%.", "A second DFT program, our DFT code, repeated 44 early crystals' static energies on the same structures. It differed by a mean 1.5% in r²SCAN+rVV10, but was always lower in rev-vdW-DF2: by 4 to 7% for compounds with carbon, and by up to 18% for halides.", "In small crystals, 680 eV (six tested) or finer grids (five) moved the static energies by 0.6% at most. Another 3 Å on the least vacuum and the mesh's least repeat (eleven) moved them by up to 0.3%, or 2% in SbI3. A larger cell for the vibrations moved six crystals' entropies by up to 1.6%, and their lowest optical modes by up to 7%, but in 39 whose first cell had forces of over 0.04 eV/Å it moved the entropy by up to 6%, and in 17 of those a low mode by 10 to 58%. ", "For a random 30 early molecules of over 35 atoms, a longer search of the gas's shapes, from another seed, gained at most 0.6 kJ/mol (0.3% of the static energy). "], "spin": {"net_unpaired_electrons": "0", "about": "No other spin of the crystal's own molecule was calculated."}, "sublimation": [{"change": "C7H16BN, crystal → C7H16BN, gas", "static_energy_kJ_per_mol": {"rev-vdW-DF2": 96.8, "r²SCAN-D4": 86.3, "r²SCAN+rVV10": 96.2, "PBE0-D4": 84.1, "range": "12.7 kJ/mol, 14% of their mean size"}, "enthalpy_at_298_K_kJ_per_mol": {"rev-vdW-DF2": 91.6, "r²SCAN-D4": 81.1, "r²SCAN+rVV10": 91.0, "PBE0-D4": 78.9, "range": "12.7 kJ/mol, 15% of their mean size"}, "entropy_at_298_K_and_1_bar_J_per_mol_K": 181, "zero_point_change_kJ_per_mol": -3.3}], "vapour_pressure_over_the_crystal": {"°C": [25, 75, 125, 175], "log10_Pa": {"r²SCAN-D4": [0.3, 2.3, 3.8, 5.0], "r²SCAN+rVV10": [-1.5, 0.8, 2.5, 3.8], "PBE0-D4": [2.6, 4.1, 5.2]}, "K_at_which_it_is_133_Pa_(1_Torr)": {"rev-vdW-DF2": 388, "r²SCAN-D4": 343, "r²SCAN+rVV10": 385, "PBE0-D4": 334, "range": "54 K, 15% of their mean size"}}, "parts_of_the_first_static_energy_kJ_per_mol": {"parting_the_rigid_molecules_in_rev-vdW-DF2": 98.6, "their_relaxing_in_the_gas_in_rev-vdW-DF2": -1.7, "the_D4_term_of_r²SCAN-D4": 40.3, "the_D4_term_of_PBE0-D4": 65.1}, "in_rev-vdW-DF2": {"mean_bonds_Å": {"measured": {"B–N": 1.608}, "relaxed_crystal": {"B–N": 1.604}, "gas": {"B–N": 1.625}}, "crystal": {"density_g_per_cm3": 1.08, "short_contacts_between_molecules_Å": {"B···H": 2.86, "H···H": 2.21, "C···H": 2.95}, "lowest_optical_modes_at_Γ_cm-1": "35 35 35 53 64 64 65 65 65 79 84 84", "space_group": "P2_13", "hall_symbol": "P 2ac 2ab 3", "cell_Å_and_degrees": [9.163, 9.163, 9.163, 90.0, 90.0, 90.0], "fractional_sites": "N 0.6858 0.1858 0.3142; C 0.7891 0.4370 0.2803; C 0.8491 0.3491 0.1509; C 0.6736 0.3435 0.3592; B 0.5848 0.0848 0.4152; H 0.4604 0.1337 0.4073; H 0.8789 0.4637 0.3554; H 0.7391 0.5398 0.2429; H 0.9186 0.4186 0.0814; H 0.6867 0.3463 0.4786; H 0.5617 0.3774 0.3316"}, "gas": {"C7H16BN": {"search": "The learned potential OrbMol-v2 relaxed 16 shaken starts, with any groups turned, and no other isomer tried. DFT relaxed the shape that it has in the crystal's start, and the potential's lowest. They ended within 0.3 kJ/mol.", "dipole_D": 5.8, "symmetry_within_0.3_Å": {"symmetry_number": 3, "is_chiral": true}, "lowest_modes_cm-1": "107 250 253 253 314 314 401 401 472 522 522 672", "structure_Å": "N 0.601 -0.402 0.627; C -1.197 -0.839 -1.066; C -1.299 1.210 0.346; C 0.428 1.012 -1.437; C -1.028 0.688 -1.072; C -0.071 -1.454 -0.207; C -0.458 0.383 1.343; C 1.341 0.528 -0.290; B 1.622 -1.085 1.691; H 2.385 -1.770 1.029; H 0.925 -1.746 2.445; H 2.184 -0.159 2.255; H -2.188 -1.104 -0.661; H -1.150 -1.237 -2.092; H -1.039 2.280 0.407; H -2.369 1.124 0.592; H 0.695 0.517 -2.386; H 0.556 2.095 -1.590; H -1.720 1.150 -1.793; H -0.436 -2.220 0.490; H 0.722 -1.910 -0.816; H 0.060 1.006 2.084; H -1.062 -0.353 1.893; H 2.222 -0.021 -0.648; H 1.699 1.354 0.340"}}}, "run_times": ["r²SCAN single point on a molecule, to choose its spin, in VASP (25 atoms): 29 s on 16 vCPUs (AMD EPYC).", "rev-vdW-DF2 relaxation of a crystal and its cell in VASP (100 atoms): 265 s on 16 vCPUs (Intel Xeon).", "rev-vdW-DF2 force constants of a crystal by finite differences in VASP (200 atoms): 6,364 s on 16 vCPUs (Intel Xeon).", "phonons and free energies from the force constants, in Phonopy (100 atoms): 5 s on 4 vCPUs (AMD EPYC).", "single points on a crystal, up to r²SCAN+rVV10, in VASP (100 atoms): 185 s on 16 vCPUs (AMD EPYC).", "single points on a crystal, up to PBE0, in VASP (100 atoms): 800 s on 16 vCPUs (AMD EPYC).", "rev-vdW-DF2 single point on a molecule in its crystal's shape, in VASP (25 atoms): 69 s on 16 vCPUs (Intel Xeon).", "a search of a molecule's shapes, with the learned potential OrbMol-v2 (25 atoms): 17 s on 8 vCPUs (Intel Xeon).", "rev-vdW-DF2 relaxation of a molecule in VASP, 2 runs (25 atoms): 210 to 221 s each on 16 vCPUs (AMD EPYC).", "rev-vdW-DF2 force constants of a molecule by finite differences in VASP, 2 runs (25 atoms): 896 to 1,042 s each on 16 vCPUs (AMD EPYC, Intel Xeon).", "single points on a molecule, up to r²SCAN+rVV10, in VASP (25 atoms): 260 s on 16 vCPUs (AMD EPYC).", "single points on a molecule, up to PBE0, in VASP (25 atoms): 89 s on 16 vCPUs (AMD EPYC)."]}